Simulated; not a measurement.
{"formula": "ZrNi2P2", "space_group": "P-3m1", "property": "optical response and colour of a metal", "method": {"name": "r²SCAN", "program": "dft", "known_error": "In our tests on 21 metals, its reflectance near 633 nm missed the measured one by 4 percentage points in the median, but by 19 to 28 in copper, TiN and AuAl₂, and in an earlier test by 38 in VN."}, "notes": ["The spectrum is that of independent particles, without local fields or spin–orbit coupling. The free electrons' damping isn't calculated, but taken as 0.1 eV. The transitions between bands are smeared by 0.1 eV, and their lifetimes, which would smooth peaks and dips, are left out.", "A reflectance is a flat surface's at normal incidence, and the colour is that of its mirror reflection in daylight. They and ε are means over polarisations. The film is free-standing and has that mean ε, and the sunlight is AM1.5G. The sphere is far smaller than the wavelength, and a value for a range is a mean over photon energy. The dip is the lowest clear local minimum from 390 to 750 nm, and its place is only rough.", "These are the figures of the magnetic order that is given, and can change much with that order. The plasma energy and colour can be far off if the moments are false.", "The lowest plasmon is taken as the first energy at which ε₁ rises through zero with an ε₂ under 2, or under 5 if that zero is sharp. The strongest peak of energy loss can lie far higher. Over 8 eV ε₁ often grazes zero, so the plasmon can be many eV wide, and another zero could have counted. Its energy hasn't been tested against measurement."], "caution": "The crystal's structure or ground state is in some doubt; see the notes after the results.", "values": {"unscreened_plasma_energy_of_free_electrons_eV": 4.11, "least_unscreened_plasma_energy_over_polarisations_eV": 3.91, "polarisation_of_plasmon_and_onset": "along c", "lowest_plasmon_eV": 8.35, "interband_onset_eV": null, "reflectance_percent": {"450 nm": 43, "550 nm": 44, "633 nm": 46, "650 nm": 46}, "permittivity_at_633_nm": {"ε1": 2.2, "ε2": 14}, "dip_in_reflectance": {"wavelength_nm": 480, "reflectance_percent": 42}, "interband_ε2": {"0.5 eV": 50, "0.75 eV": 25, "1 eV": 17, "1.25 eV": 15, "1.5 eV": 16, "2 eV": 14, "3 eV": 15, "5 eV": 8.2}, "colour_CIELAB": {"L*": 72, "a*": 2, "b*": 1, "C*": 2}, "sunlight_absorbed_by_an_opaque_piece_percent": 46, "daylight_through_a_10_nm_film_percent": 32, "width_of_hyperbolic_range_eV": 0.0, "absorption_of_a_small_sphere_in_water_um2_per_um3": {"400 to 700 nm": 15, "700 to 1350 nm": 8.2}, "mean_interband_ε2_from_800_to_2500_nm": 21}, "structure": {"cell": {"a": 3.69, "c": 6.066}, "sites": [["Zr", "1a", 0, 0, 0], ["Ni", "2d", "1/3", "2/3", 0.3651], ["P", "2d", "1/3", "2/3", 0.7334]], "relaxed_in": "r²SCAN", "starting_structure": "a calculated one from the Alexandria database"}, "ground_state": {"method": "r²SCAN", "program": "dft", "energy_above_hull_meV_per_atom": 9, "magnetic_order": "antiferromagnetic"}, "notes_on_the_results": {"notes": ["The free electrons' plasma energy is 4.11 eV (3.9 across c and 4.5 along c). The plasmon is given for light polarised along c, where the crystal conducts best. That polarisation's ε₁ first rises through zero at 1.47 eV, but with an ε₂ of 15 that is too damped to count as a plasmon. The lowest zero that is sharp, or has little loss, is the plasmon at 8.35 eV.", "Up to 8 eV, the mean ε₂ of the transitions between bands has local peaks of 11 at 4.5 eV and 7.6 at 7.2 eV. For light polarised along c, the ε₂ of the transitions between bands is already over 1 at 0.3 eV, the lowest energy that is looked at, so no onset is given. A clear window, in which it stays under 1 just above the plasmon, is looked for only where the plasmon lies under 5 eV.", "The absorption of a small sphere of it in water has no strong, clear peak between 0.5 and 5 eV, but rises to 58 μm² per μm³ by 5 eV. The sphere's plasmon needs ε₁ near −3.5 and a small ε₂.", "From 5.07 eV to 5.82 eV, ε₁ is negative for one polarisation and positive for another, and that is the widest of several such stretches. But to count as hyperbolic it has to be larger in size than ε₂ in both, and no such range is 0.05 eV wide. Within that stretch it comes nearest at 5.57 eV, where ε is 1.7 + 7.6i across c and −1.3 + 5.4i along c.", "The remaining notes are on the crystal's structure and ground state.", "Only some starts reach its moments, and DFT often gives such a metal moments that the real one lacks, so this one's may not be real."]}, "run_times": {"this_property": ["r²SCAN single point with independent-particle optics (10 atoms, 768 k-points, 134 bands, k·p interpolation between the k-points, spin-polarised): 69 s on 16 vCPUs (AMD EPYC)."]}}